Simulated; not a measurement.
{"formula": "Ba4GeBr3", "space_group": "P2/c", "property": "electric field gradients and quadrupole couplings", "method": {"name": "r²SCAN+rVV10", "program": "dft", "known_error": "In our tests on 74 crystals, 83 quadrupole couplings of various elements lay typically 10% from the measured ones, and within 25% four times in five, though small ones can be far off."}, "notes": ["The gradients are for atoms at rest. Vzz is the tensor's principal value of largest size. A coupling is the size of eQVzz/h, for the isotope's tabulated quadrupole moment Q (Stone, IAEA, INDC(NDS)-0833, 2021). A site's number counts its element's sites in the structure's order."], "caution": "Some of these results are doubtful; see the notes after them.", "values": {"sites": {"Ba1": {"Vzz_1e21_V_per_m2": -8.38, "asymmetry": 1.0, "isotope": "137Ba", "quadrupole_coupling_size_MHz": 47.8, "highest_NQR_line_MHz": 27.6}, "Ba2": {"Vzz_1e21_V_per_m2": -8.19, "asymmetry": 0.14, "isotope": "137Ba", "quadrupole_coupling_size_MHz": 46.8, "highest_NQR_line_MHz": 23.5}, "Ge": {"Vzz_1e21_V_per_m2": 0.9, "asymmetry": 0.58, "isotope": "73Ge", "quadrupole_coupling_size_MHz": 4.26, "highest_NQR_line_MHz": 0.691}, "Br1": {"Vzz_1e21_V_per_m2": 2.37, "asymmetry": 0.77, "Vzz_axis": "at 64° to its shortest bond (to Ba)", "isotope": "79Br", "quadrupole_coupling_size_MHz": 17.7, "highest_NQR_line_MHz": 9.67}, "Br2": {"Vzz_1e21_V_per_m2": 1.85, "asymmetry": 0.97, "isotope": "79Br", "quadrupole_coupling_size_MHz": 13.8, "highest_NQR_line_MHz": 7.9}, "Br3": {"Vzz_1e21_V_per_m2": -1.94, "asymmetry": 0.26, "Vzz_axis": "at 48° to its shortest bond (to Ba)", "isotope": "79Br", "quadrupole_coupling_size_MHz": 14.5, "highest_NQR_line_MHz": 7.31}}}, "structure": {"cell": {"a": 8.135, "b": 9.47, "c": 8.254, "beta": 109.37}, "sites": [["Ba", "4g", 0.2338, 0.1119, 0.0018], ["Ba", "4g", 0.239, 0.367, 0.4862], ["Ge", "2e", 0, 0.136, 0.25], ["Br", "2e", 0, 0.6262, 0.25], ["Br", "2f", 0.5, 0.3781, 0.25], ["Br", "2f", 0.5, 0.864, 0.25]], "relaxed_in": "r²SCAN+rVV10", "starting_structure": "a calculated one from the Alexandria database"}, "ground_state": {"method": "r²SCAN+rVV10", "program": "dft", "energy_above_hull_meV_per_atom": 0, "magnetic_order": "none"}, "notes_on_the_results": {"notes": ["At Br3, a coarser mesh of k-points changes the gradient by 7%.", "By Löwdin's projections, Br1's p orbital along the axis of Vzz holds 1.78 electrons, and the two across it 1.78 each on average; Br2's p orbital along the axis of Vzz holds 1.79 electrons, and the two across it 1.79 each on average; Br3's p orbital along the axis of Vzz holds 1.78 electrons, and the two across it 1.79 each on average. These counts move charge from anions to cations, so they compare only between sites with like neighbours, and to about 0.03 electron. In our tests an imbalance of under 0.2 electron followed the gradient poorly.", "At Ba1, Ba2 and Ge, a coarser mesh of k-points may change the gradient by up to a quarter, or by 0.04 × 10²¹ V/m² where it is small.", "Where the asymmetry is near 1, Vzz's sign and axis say little."]}, "run_times": {"this_property": ["r²SCAN+rVV10 single point with electric field gradients, 2 runs (16 atoms): 24 s (350 k-points) and 47 s (144 k-points) on 16 vCPUs.", "r²SCAN+rVV10 single point (16 atoms, 144 k-points): 18 s on 16 vCPUs (AMD EPYC).", "Together these used 24 vCPU-minutes."]}}